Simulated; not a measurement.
{"formula": "Sr2MgPt3Si4", "space_group": "P-4m2", "property": "optical response and colour of a metal", "method": {"name": "r²SCAN", "program": "dft", "known_error": "In our tests on 21 metals, its reflectance near 633 nm missed the measured one by 4 percentage points in the median, but by 19 to 28 in copper, TiN and AuAl₂, and in an earlier test by 38 in VN."}, "notes": ["The spectrum is that of independent particles, without local fields or spin–orbit coupling. The free electrons' damping isn't calculated, but taken as 0.1 eV. The transitions between bands are smeared by 0.1 eV, and their lifetimes, which would smooth peaks and dips, are left out.", "A reflectance is a flat surface's at normal incidence, and the colour is that of its mirror reflection in daylight. They and ε are means over polarisations. The film is free-standing and has that mean ε, and the sunlight is AM1.5G. The sphere is far smaller than the wavelength, and a value for a range is a mean over photon energy.", "The lowest plasmon is taken as the first energy at which ε₁ rises through zero with an ε₂ under 2, or under 5 if that zero is sharp. The strongest peak of energy loss can lie far higher. Over 8 eV ε₁ often grazes zero, so the plasmon can be many eV wide, and another zero could have counted. Its energy hasn't been tested against measurement."], "structure": {"cell": {"a": 4.294, "c": 10.272}, "sites": [["Sr", "2g", 0, 0.5, 0.2561], ["Mg", "1a", 0, 0, 0], ["Pt", "1b", 0.5, 0.5, 0], ["Pt", "2g", 0, 0.5, 0.6152], ["Si", "1c", 0.5, 0.5, 0.5], ["Si", "1d", 0, 0, 0.5], ["Si", "2g", 0, 0.5, 0.8556]], "relaxed_in": "r²SCAN", "starting_structure": "a calculated one from the Alexandria database"}, "values": {"unscreened_plasma_energy_of_free_electrons_eV": 4.81, "least_unscreened_plasma_energy_over_polarisations_eV": 3.58, "polarisation_of_plasmon_and_onset": "across c", "lowest_plasmon_eV": 15.66, "interband_onset_eV": null, "reflectance_percent": {"450 nm": 41, "550 nm": 52, "633 nm": 60, "650 nm": 62}, "permittivity_at_633_nm": {"ε1": -7.3, "ε2": 11}, "interband_ε2": {"0.5 eV": 57, "0.75 eV": 42, "1 eV": 21, "1.25 eV": 20, "1.5 eV": 19, "2 eV": 10, "3 eV": 5.7, "5 eV": 7.1}, "plasmonic_quality_−ε1/ε2_at_633_nm": 0.68, "colour_CIELAB": {"L*": 78, "a*": 1, "b*": 12, "C*": 12}, "sunlight_absorbed_by_an_opaque_piece_percent": 39, "daylight_through_a_10_nm_film_percent": 41, "width_of_hyperbolic_range_eV": 0.0, "absorption_of_a_small_sphere_in_water_um2_per_um3": {"400 to 700 nm": 30, "700 to 1350 nm": 6.3}, "mean_interband_ε2_from_800_to_2500_nm": 30}, "ground_state": {"method": "r²SCAN", "program": "dft", "energy_above_hull_meV_per_atom": 61, "magnetic_order": "none"}, "notes_on_the_results": {"notes": ["The free electrons' plasma energy is 4.81 eV (5.3 across c and 3.6 along c). The plasmon is given for light polarised across c, where the crystal conducts best. That polarisation's ε₁ first rises through zero at 2.91 eV, but with an ε₂ of 6.9 that is too damped to count as a plasmon. The lowest zero that is sharp, or has little loss, is the plasmon at 15.66 eV. By axis, the lowest plasmons are: none under 8 eV (a zero at 2.91 eV is too damped) across c and 3.05 eV along c.", "Up to 8 eV, the mean ε₂ of the transitions between bands has a local peak of 7.9 at 3.8 eV. For light polarised across c, the ε₂ of the transitions between bands is already over 1 at 0.3 eV, the lowest energy that is looked at, so no onset is given. A clear window, in which it stays under 1 just above the plasmon, is looked for only where the plasmon lies under 5 eV.", "At 633 nm, by axis, ε is −5.4 + 9.9i across c and −11 + 12i along c. Depending on the polarisation, it reflects 56% across c and 68% along c, a contrast of 12 points.", "Between 0.5 and 5 eV, a small sphere of it in water absorbs with its most prominent peak at 2.92 eV, where its cross-section for each volume is 44 μm² per μm³ and ε is −1.6 + 4.4i for the polarisation that absorbs most. By 5 eV that cross-section has risen further, to 56. The sphere's plasmon needs ε₁ near −3.5 and a small ε₂.", "From 5.18 eV to 7.13 eV, ε₁ is negative for one polarisation and positive for another, and that is the widest of several such stretches. But to count as hyperbolic it has to be larger in size than ε₂ in both, and no such range is 0.05 eV wide. Within that stretch it comes nearest at 6.02 eV, where ε is 0.75 + 5.4i across c and −0.72 + 5.2i along c."]}, "run_times": {"this_property": ["r²SCAN single point with independent-particle optics (10 atoms, 294 k-points, 147-point k-mesh for the optics, 134 bands, k·p interpolation between the k-points): 71 s on 4 vCPUs (AMD EPYC)."]}}